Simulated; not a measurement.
{"formula": "La2Pd6AlB", "space_group": "R-3m", "property": "electric field gradients and quadrupole couplings", "method": {"name": "r²SCAN", "program": "our DFT code", "known_error": "In our tests on 74 crystals, 83 quadrupole couplings of various elements lay typically 10% from the measured ones, and within 25% four times in five, though small ones can be far off."}, "notes": ["The gradients are for atoms at rest. Vzz is the tensor's principal value of largest size. A coupling is the size of eQVzz/h, for the isotope's tabulated quadrupole moment Q (Stone, IAEA, INDC(NDS)-0833, 2021).", "The gradient at Pd is what is left of large parts that cancel. In our repeats of gradients over 0.3 × 10²¹ V/m² that passed our other checks, our DFT code's and VASP's sizes differed by over a quarter at 3 of 36 sites of Pd and 12 of 55 of Pt."], "caution": "Some of these results are doubtful; see the notes after them.", "values": {"sites": {"La": {"Vzz_1e21_V_per_m2": 0.42, "asymmetry": 0.0, "isotope": "139La", "quadrupole_coupling_size_MHz": 2.12, "highest_NQR_line_MHz": 0.453}, "Pd": {"Vzz_1e21_V_per_m2": 9.8, "asymmetry": 0.87, "isotope": "105Pd", "quadrupole_coupling_size_MHz": 156, "highest_NQR_line_MHz": 42.3}, "Al": {"Vzz_1e21_V_per_m2": -4.39, "asymmetry": 0.0, "Vzz_axis": "along c", "isotope": "27Al", "quadrupole_coupling_size_MHz": 15.6, "highest_NQR_line_MHz": 4.67}, "B": {"Vzz_1e21_V_per_m2": -0.14, "asymmetry": 0.0, "isotope": "11B", "quadrupole_coupling_size_MHz": 0.138, "highest_NQR_line_MHz": 0.069}}}, "structure": {"cell": {"a": 5.787, "c": 19.126}, "sites": [["La", "6c", 0, 0, 0.2722], ["Pd", "18h", 0.1612, 0.8388, 0.1041], ["Al", "3a", 0, 0, 0], ["B", "3b", 0, 0, 0.5]], "relaxed_in": "r²SCAN", "starting_structure": "a calculated one from the Alexandria database"}, "ground_state": {"method": "r²SCAN", "program": "our DFT code", "energy_above_hull_meV_per_atom": 86, "magnetic_order": "none"}, "notes_on_the_results": {"notes": ["By Löwdin's projections, Al's p orbital along the axis of Vzz holds 1.00 electrons, and the two across it 0.69 each on average. These counts move charge from anions to cations, so they compare only between sites with like neighbours, and to about 0.03 electron. In our tests such counts followed large changes of a gradient, but not always those of about 10%.", "At La, Pd and B, a coarser mesh of k-points may change the gradient by up to a quarter, or by 0.04 × 10²¹ V/m² where it is small.", "Where the asymmetry is near 1, Vzz's sign and axis say little."]}, "run_times": {"this_property": ["Our DFT code, r²SCAN single point with electric field gradients, 2 runs (10 atoms): 10 s (11×11×11 k-mesh) and 18 s (2,560 k-points) on 16 vCPUs (AMD EPYC).", "Our DFT code, r²SCAN single point (10 atoms, 675 k-points): 36 s on 4 vCPUs (Intel Xeon).", "Together these used 9.9 vCPU-minutes."]}}